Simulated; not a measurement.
{"formula": "La2Ag2Si3", "space_group": "Cmcm", "property": "optical response and colour of a metal", "method": {"name": "r²SCAN", "program": "dft", "known_error": "In our tests on 21 metals, its reflectance near 633 nm missed the measured one by 4 percentage points in the median, but by 19 to 28 in copper, TiN and AuAl₂, and in an earlier test by 38 in VN."}, "notes": ["The spectrum is that of independent particles, without local fields or spin–orbit coupling. The free electrons' damping isn't calculated, but taken as 0.1 eV. The transitions between bands are smeared by 0.1 eV, and their lifetimes, which would smooth peaks and dips, are left out.", "A reflectance is a flat surface's at normal incidence, and the colour is that of its mirror reflection in daylight. They and ε are means over polarisations. The film is free-standing and has that mean ε, and the sunlight is AM1.5G. The sphere is far smaller than the wavelength, and a value for a range is a mean over photon energy.", "r²SCAN puts the filled d bands of Ag too high, so any transitions from them begin too low, in a true metal by some tenths of an eV. r²SCAN misplaces the f levels of La, so the transitions from or to them are unreliable.", "The lowest plasmon is taken as the first energy at which ε₁ rises through zero with an ε₂ under 2, or under 5 if that zero is sharp. The strongest peak of energy loss can lie far higher. Over 8 eV ε₁ often grazes zero, so the plasmon can be many eV wide, and another zero could have counted. Its energy hasn't been tested against measurement."], "values": {"unscreened_plasma_energy_of_free_electrons_eV": 2.36, "least_unscreened_plasma_energy_over_polarisations_eV": 1.43, "polarisation_of_plasmon_and_onset": "along a", "lowest_plasmon_eV": 13.8, "interband_onset_eV": null, "reflectance_percent": {"450 nm": 51, "550 nm": 50, "633 nm": 51, "650 nm": 51}, "permittivity_at_633_nm": {"ε1": 7.3, "ε2": 22}, "interband_ε2": {"0.5 eV": 39, "0.75 eV": 27, "1 eV": 19, "1.25 eV": 18, "1.5 eV": 19, "2 eV": 22, "3 eV": 15, "5 eV": 8.5}, "colour_CIELAB": {"L*": 76, "a*": 1, "b*": -1, "C*": 1}, "sunlight_absorbed_by_an_opaque_piece_percent": 49, "daylight_through_a_10_nm_film_percent": 21, "width_of_hyperbolic_range_eV": 0.0, "absorption_of_a_small_sphere_in_water_um2_per_um3": {"400 to 700 nm": 13, "700 to 1350 nm": 4.9}, "mean_interband_ε2_from_800_to_2500_nm": 23}, "structure": {"cell": {"a": 4.537, "b": 18.782, "c": 7.046}, "sites": [["La", "4c", 0, 0.0525, 0.25], ["La", "4c", 0, 0.843, 0.25], ["Ag", "8f", 0, 0.3152, 0.5555], ["Si", "4c", 0, 0.2217, 0.25], ["Si", "8f", 0, 0.4445, 0.0792]], "relaxed_in": "r²SCAN", "starting_structure": "a guess, made by putting other elements into a known structure and scaling its cell"}, "ground_state": {"method": "r²SCAN", "program": "dft", "energy_above_hull_meV_per_atom": 31, "magnetic_order": "none"}, "notes_on_the_results": {"notes": ["The free electrons' plasma energy is 2.36 eV (2.8 along a, 1.4 along b and 2.6 along c). The plasmon is given for light polarised along a, where the crystal conducts best. That polarisation's ε₁ first rises through zero at 1.32 eV, but with an ε₂ of 18 that is too damped to count as a plasmon. The lowest zero that is sharp, or has little loss, is the plasmon at 13.80 eV.", "Up to 8 eV, the mean ε₂ of the transitions between bands has a local peak of 23 at 1.9 eV. For light polarised along a, the ε₂ of the transitions between bands is already over 1 at 0.3 eV, the lowest energy that is looked at, so no onset is given. A clear window, in which it stays under 1 just above the plasmon, is looked for only where the plasmon lies under 5 eV.", "At 633 nm, by axis, ε is 3.8 + 14i along a, 9.4 + 26i along b and 8.6 + 27i along c. Depending on the polarisation, it reflects 44% along a, 54% along b and 55% along c, a contrast of 11 points.", "The absorption of a small sphere of it in water has no strong, clear peak between 0.5 and 5 eV, but rises to 60 μm² per μm³ by 5 eV. The sphere's plasmon needs ε₁ near −3.5 and a small ε₂.", "From 2.46 eV to 3.86 eV, ε₁ is negative for one polarisation and positive for another, and that is the widest of several such stretches. But to count as hyperbolic it has to be larger in size than ε₂ in both, and no such range is 0.05 eV wide. Within that stretch it comes nearest at 2.88 eV, where ε is 3.5 + 15i along a, −1.1 + 17i along b and −3.7 + 16i along c."]}, "run_times": {"this_property": ["r²SCAN single point with independent-particle optics (14 atoms, 240 k-points, 120-point k-mesh for the optics, 207 bands, k·p interpolation between the k-points): 82 s on 4 vCPUs (AMD EPYC)."]}}